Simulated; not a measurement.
{"formula": "LiSnF5", "space_group": "C2/c", "property": "Bader charges", "method": {"name": "r²SCAN, with Bader's analysis of the density", "program": "our DFT code", "known_error": "In our tests on over 100 crystals, our DFT code's and VASP's mean charges of an element differed by 0.01 e in the median, and by about 0.3 e at most, in perchlorates, where our DFT code's match a calculation with all the electrons."}, "notes": ["A Bader charge is not an oxidation state: in a salt it's usually smaller, and in an alloy it also counts how the atoms share the space.", "Our own script averages the atoms' charges, and gives any maximum of the density on a bond between two like atoms of a non-metal or metalloid to those atoms.", "The values leave out spin–orbit coupling.", "The remaining notes are on the crystal's structure and ground state.", "The gap of a halide in r²SCAN is typically 25 to 35% too narrow, by our tests."], "structure": {"cell": {"a": 8.201, "b": 7.079, "c": 7.886, "beta": 119.65}, "sites": [["Li", "4e", 0, 0.4248, 0.25], ["Sn", "4a", 0, 0, 0], ["F", "4e", 0, 0.9208, 0.25], ["F", "8f", 0.0381, 0.2612, 0.453], ["F", "8f", 0.231, 0.4583, 0.8512]], "relaxed_in": "r²SCAN", "starting_structure": "a calculated one from the Alexandria database"}, "values": {"mean_charges_e": {"Li": 0.92, "Sn": 2.87, "F": -0.76}, "mean_basin_volumes_Å3": {"Li": 3.1, "Sn": 9.3, "F": 17.3}}, "ground_state": {"method": "r²SCAN", "program": "our DFT code", "energy_above_hull_meV_per_atom": 8, "magnetic_order": "none"}, "run_times": {"this_property": ["Our DFT code, r²SCAN single point with Bader charges (14 atoms, 192 k-points): 18 s on 4 vCPUs (AMD EPYC)."]}}